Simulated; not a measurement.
{"formula": "RbTlFeCl4", "space_group": "P-1", "property": "Bader charges", "method": {"name": "r²SCAN+U+rVV10 (U = 2.5 eV on Fe), with Bader's analysis of the density", "program": "our DFT code", "known_error": "In our tests on over 100 crystals, our DFT code's and VASP's mean charges of an element differed by 0.01 e in the median, and by about 0.3 e at most, in perchlorates, where our DFT code's match a calculation with all the electrons."}, "notes": ["A Bader charge is not an oxidation state: in a salt it's usually smaller, and in an alloy it also counts how the atoms share the space.", "Our own script averages the atoms' charges, and gives any maximum of the density on a bond between two like atoms of a non-metal or metalloid to those atoms.", "The values leave out spin–orbit coupling.", "The remaining notes are on the crystal's structure and ground state.", "In our tests on five chlorides and bromides, the gap in r²SCAN with a U was up to 1.5 eV too narrow.", "r²SCAN+U+rVV10 can choose the wrong magnetic order, or give one to a crystal that really has none.", "With a U, an order of the d orbitals can distort a crystal far more than it really does."], "structure": {"cell": {"a": 6.801, "b": 7.006, "c": 9.112, "alpha": 90.89, "beta": 110.19, "gamma": 90.76}, "sites": [["Rb", "2i", 0.1927, 0.2507, 0.0313], ["Tl", "2i", 0.3014, 0.2464, 0.5842], ["Fe", "2i", 0.2046, 0.7446, 0.7711], ["Cl", "2i", 0.0208, 0.9991, 0.2925], ["Cl", "2i", 0.0315, 0.5084, 0.2914], ["Cl", "2i", 0.3554, 0.742, 0.0428], ["Cl", "2i", 0.4324, 0.7783, 0.639]], "relaxed_in": "r²SCAN+U+rVV10 (U = 2.5 eV on Fe)", "starting_structure": "a calculated one from the Alexandria database"}, "values": {"mean_charges_e": {"Rb": 0.86, "Tl": 0.78, "Fe": 1.28, "Cl": -0.73}, "mean_basin_volumes_Å3": {"Rb": 27.2, "Tl": 32.2, "Fe": 13.1, "Cl": 32.8}}, "ground_state": {"method": "r²SCAN+U+rVV10", "program": "our DFT code", "energy_above_hull_meV_per_atom": 51, "magnetic_order": "antiferromagnetic"}, "notes_on_the_results": {"notes": ["The remaining notes are on the crystal's structure and ground state.", "The crystal's relaxation began in space group P2_1/m with 14 atoms in the primitive cell, and didn't keep that symmetry."]}, "run_times": {"this_property": ["Our DFT code, r²SCAN+U+rVV10 single point with Bader charges (28 atoms, 48 k-points, spin-polarised): 3.3 min on 16 vCPUs (Intel Xeon)."]}}